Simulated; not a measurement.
{"formula": "MgP2O6", "space_group": "C2/c", "property": "Seebeck coefficient against doping and temperature", "of": {"carriers": "holes"}, "method": {"name": "Boltzmann equation at a constant relaxation time, on r²SCAN's bands with spin–orbit coupling", "program": "The DFT code and BoltzTraP2 26.3.1", "known_error": "In our only tests with gaps over 1 eV in r²SCAN, on three oxides and TiCoSb, whose gaps reach 2.2 eV, it fell short of all 14 measured coefficients, typically by a third."}, "notes": ["BoltzTraP2 interpolated the bands from 137 k-points that symmetry leaves distinct, and misses further points near the edges by about 1 meV.", "Each mass is that of one parabolic band with as many holes and the same conductivity or Seebeck coefficient.", "The values without an axis are for grains of all orientations side by side. In so low a symmetry the axes are the conductivity's principal ones, which are found anew at each doping and temperature.", "While one sign of carrier conducts, the coefficient depends on how the relaxation time changes with energy, and not on its length. The second set of values has scattering in proportion to the density of states, which in doped crystals missed measurements by more, nearly always falling short, and sometimes had the wrong sign.", "The highest power factor is sought among the dopings of 10¹⁷ to 10²¹ per cm³ that give the coefficient the carriers' own sign, and leave the Fermi level within 0.5 eV of the gap.", "Doping only moves the Fermi level in the static crystal's bands, which is crude at 10²¹ per cm³. Phonon drag and polarons are left out, and whether the crystal can be so doped or so heated isn't calculated.", "The remaining notes are on the crystal's structure and ground state.", "The gap in r²SCAN is typically 20 to 30% too narrow, by our tests."], "structure": {"cell": {"a": 11.749, "b": 8.261, "c": 9.982, "beta": 119.04}, "sites": [["Mg", "4c", 0.25, 0.25, 0], ["Mg", "4e", 0, 0.5526, 0.25], ["P", "8f", 0.0088, 0.2383, 0.4768], ["P", "8f", 0.1972, 0.0096, 0.6967], ["O", "8f", 0.0289, 0.3809, 0.4033], ["O", "8f", 0.0493, 0.2588, 0.9185], ["O", "8f", 0.0759, 0.1072, 0.1517], ["O", "8f", 0.1444, 0.146, 0.5665], ["O", "8f", 0.2016, 0.4191, 0.8246], ["O", "8f", 0.2333, 0.0795, 0.8474]], "relaxed_in": "r²SCAN", "starting_structure": "a calculated one from the Materials Project"}, "values": {"net_doping_per_cm3": [1e+18, 1e+19, 1e+20, 1e+21], "seebeck_coefficient_microvolt_per_K": {"300 K": [718, 519, 321, 126], "600 K": [760, 562, 363, 160], "900 K": [788, 590, 392, 191]}, "seebeck_coefficient_with_scattering_by_density_of_states_microvolt_per_K": {"300 K": [683, 484, 289, 105], "600 K": [738, 540, 341, 140], "900 K": [767, 569, 370, 168]}, "seebeck_coefficient_by_axis_microvolt_per_K": {"best conducting": {"300 K": [724, 526, 328, 129], "600 K": [761, 563, 364, 160], "900 K": [786, 587, 388, 186]}, "second": {"300 K": [699, 501, 304, 114], "600 K": [754, 556, 357, 158], "900 K": [792, 593, 395, 197]}, "third": {"300 K": [700, 501, 304, 113], "600 K": [760, 562, 364, 167], "900 K": [807, 609, 411, 216]}}, "conductivity_over_relaxation_time_1e18_per_ohm_m_s": {"300 K": [0.0065, 0.065, 0.64, 5.8], "600 K": [0.0045, 0.045, 0.44, 3.9], "900 K": [0.003, 0.03, 0.3, 2.7]}, "conductivity_over_relaxation_time_by_axis_1e18_per_ohm_m_s": {"best conducting": {"300 K": [0.014, 0.14, 1.4, 13], "600 K": [0.01, 0.1, 1.0, 8.9], "900 K": [0.0068, 0.068, 0.68, 6.0]}, "second": {"300 K": [0.0032, 0.032, 0.32, 2.6], "600 K": [0.002, 0.02, 0.2, 1.7], "900 K": [0.0014, 0.014, 0.13, 1.2]}, "third": {"300 K": [0.002, 0.02, 0.19, 1.6], "600 K": [0.0013, 0.012, 0.12, 1.1], "900 K": [0.00089, 0.0089, 0.088, 0.79]}}, "fermi_level_below_the_valence_band_top_eV": {"300 K": [-0.16, -0.1, -0.04, 0.04], "600 K": [-0.37, -0.25, -0.13, 0.0], "900 K": [-0.6, -0.42, -0.24, -0.05]}, "conductivity_mass_in_electron_masses": {"300 K": [4.4, 4.4, 4.4, 4.9], "600 K": [6.3, 6.3, 6.4, 7.2], "900 K": [9.3, 9.3, 9.4, 11]}, "seebeck_mass_in_electron_masses": {"300 K": [5.7, 5.7, 5.6, 4.8], "600 K": [3.9, 3.9, 3.9, 3.4], "900 K": [3.3, 3.3, 3.2, 3.0]}, "highest_power_factor_over_relaxation_time_1e10_W_per_m_K2_s": {"300 K": 10, "600 K": 11, "900 K": 9.8}, "doping_at_that_power_factor_per_cm3": {"300 K": 5e+20, "600 K": 7e+20, "900 K": 9e+20}, "seebeck_coefficient_at_that_power_factor_microvolt_per_K": {"300 K": 181, "600 K": 195, "900 K": 198}, "gap_of_these_bands_eV": 6.55}, "ground_state": {"method": "r²SCAN", "program": "dft", "energy_above_hull_meV_per_atom": 0, "magnetic_order": "none"}, "notes_on_the_results": {"notes": ["The bands have a gap of 6.55 eV, against a gap of 6.55 eV without spin–orbit coupling.", "Within 0.3 eV of their top, the valence bands have maxima at a point near k = (0, 0.77, 0) (2 valleys), at the zone-boundary point k = (1, 0, 0) (one valley, 0.04 eV lower) and at the zone-boundary point k = (1, 0, −0.5) (one valley, 0.26 eV lower). Here k is in the reciprocal axes of the conventional cell. Valleys with a barrier of under 15 meV between them count as one."]}, "run_times": {"this_property": ["r²SCAN+SOC single point with band energies, 3 runs (36 atoms, 30 k-points): from 37 s (bands at 26 k-points) to 2.0 min (bands at 118 k-points) on 16 vCPUs, summing to 3.3 min.", "BoltzTraP2, band interpolation and Boltzmann transport (36 atoms, 19 bands, 137 irreducible k-points): 4 s on 4 vCPUs (AMD EPYC).", "BoltzTraP2, band interpolation and search for valleys (36 atoms, 19 bands, 137 irreducible k-points): 2 s on 4 vCPUs (AMD EPYC).", "Together these used 53 vCPU-minutes."]}}